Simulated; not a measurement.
{"formula": "PuAmO3", "space_group": "Pnma", "property": "relaxed structure and formation energy", "method": {"name": "r²SCAN", "program": "dft", "known_error": "On compounds of Pa to Cm in our tests, with or without rVV10, it missed over 50 measured formation enthalpies by 0.07 to 0.08 eV per atom and 147 volumes by 2.2% on average."}, "notes": ["DFT took every step of the relaxation. No distortion of lower symmetry was looked for, except any that an order of spins or orbitals brings, so the crystal may be unstable against one.", "The values with spin–orbit coupling rest on a further run, with no atom moved and the spins started along c. All the others leave it out. With Pa to Cm we haven't tested the coupling's effect on the formation energy against measurement, and it can differ much between functionals and between programs.", "The hull is built from a list of measured and predicted phases of these elements, in the same method. Most of those were relaxed by a learned potential and then loosely by DFT, which in a few left the potential's cell as it was.", "In our tests the cohesive energies of Th to Cm missed by up to 1 eV per atom.", "The density takes Pu's mass number as 244.", "The density takes Am's mass number as 243.", "A label such as O1 counts that element's sites, in the structure's order.", "Our list of phases has no other structure of this formula, so none was compared.", "Nearly all the compounds of Am from which the hull is built are copies of like elements' compounds, so a missing competing phase is likelier than usual.", "A partly filled 5f shell has several states in r²SCAN, and a calculation can end in one that is up to 0.1 eV per atom above the lowest, with another gap and another ranking of the magnetic orders. In our tests against measurement, r²SCAN bound trivalent americium too weakly, by about 0.8 eV for each Am atom, and tetravalent by 0.4. So it can make americium divalent where it really isn't.", "The moments on plutonium and americium are the spins alone, without the orbital moment, which opposes the spin and is usually as large or larger. The real moments on plutonium and americium, and their order, may be quite different, or they may vanish.", "With spin–orbit coupling a gap in r²SCAN is usually too narrow, so it needn't be nearer the real one than the gap without.", "r²SCAN can choose the wrong magnetic order, or give one to a crystal that really has none."], "structure": {"cell": {"a": 6.147, "b": 8.588, "c": 5.876}, "sites": [["Pu", "4a", 0, 0, 0], ["Am", "4c", 0.0506, 0.25, 0.4799], ["O", "4c", 0.4347, 0.25, 0.6337], ["O", "8d", 0.2, 0.573, 0.6972]], "relaxed_in": "r²SCAN", "before_relaxation": {"source": "a guess, made by putting other elements into another crystal's structure, with its cell estimated from like compounds, by learned potentials and a fit to DFT's volumes", "space_group": "Pnma", "cell": {"a": 6.105, "b": 8.512, "c": 5.902}, "sites": [["Pu", "4a", 0, 0, 0], ["Am", "4c", 0.0515, 0.25, 0.4819], ["O", "4c", 0.4367, 0.25, 0.6291], ["O", "8d", 0.201, 0.57, 0.698]]}}, "values": {"formation_energy_eV_per_atom": -3.284, "energy_above_hull_meV_per_atom": 42, "cohesive_energy_eV_per_atom": 6.09, "band_gap_eV": 0.12, "gap_is_direct": false, "least_direct_gap_eV": 0.18, "density_g_per_cm3": 11.46, "volume_Å3_per_atom": 15.51, "magnetic_order": "ferromagnetic", "kind_of_order_is_decided_in_this_method": true, "net_moment_μB_per_formula_unit": 11.0, "formation_energy_with_spin_orbit_eV_per_atom": -3.296, "band_gap_with_spin_orbit_eV": 0.0, "dimensions_of_bonding": 3, "is_polar": false, "nearest_neighbours_Å": {"Pu–O": 2.25, "Am–O": 2.38}, "neighbours": {"Pu": "6 O (2 at 2.25, 2 at 2.27 and 2 at 2.32 Å) [PuO₆ octahedron, angles 85 to 95°]", "Am": "8 O (6 at 2.38 to 2.72 and 2 at 3.19 Å) [1 more O at 3.67 Å]", "O1": "2 Pu at 2.32 Å and 2 Am at 2.38 and 2.53 Å", "O2": "2 Pu at 2.25 and 2.27 Å and 3 Am (1 at 2.40, 1 at 2.72 and 1 at 3.19 Å)"}, "shortest_distances_of_other_pairs_Å": {"Pu–Am": 3.5}, "lowest_mixture_of_other_formulas": [{"formula": "Am2O3", "space_group": "Ia-3", "share_of_atoms": 0.5, "formation_energy_eV_per_atom": -3.215}, {"formula": "Pu2O3", "space_group": "Ia-3", "share_of_atoms": 0.5, "formation_energy_eV_per_atom": -3.435, "structure_is_from": "the Materials Project"}], "energy_above_that_mixture_meV_per_atom": 42}, "notes_on_the_results": {"notes": ["Through its 6 O, Pu shares faces with 2 Am, edges with 4 Am, and corners with 6 Pu (Pu–O–Pu 135 to 140°) and 2 Am. Through its 8 O, Am shares faces with 2 Pu, edges with 4 Pu and 4 Am, and corners with 2 Pu and 6 Am.", "The formation energy is relative to distorted δ-Pu (not its usual form, antiferromagnetic in r²SCAN, unlike the real metal), distorted double hcp Am (antiferromagnetic in r²SCAN, unlike the real metal) and O₂ molecules.", "The relaxed crystal is itself among the listed phases, one built by analogy with a form of EuNpO₃.", "Plutonium and americium have no stable isotopes, so this crystal is radioactive.", "The band gap is indirect, from a point near k = (0, 0, 0.37) to a point near k = (0.19, 0.2, 0). Both edges of the gap belong to the majority spin. The least direct gap within one spin lies at a point near k = (0.29, 0.2, 0). r²SCAN puts the filled 5f levels of plutonium and americium too high and the empty ones too low, so the real gap may be much wider than r²SCAN's, as it was by 1.5 to 2 eV in our tests of three dioxides. Here k is in the reciprocal axes of the conventional cell.", "With spin–orbit coupling it has no gap, as the valence and conduction bands, of both spins together, touch."]}, "run_times": {"relaxation_and_ground_state": ["r²SCAN single point, 4 runs (20 atoms, spin-polarised): from 3.7 min to 3.8 min (both of those: 72 k-points, light settings) on 4 vCPUs (Intel Xeon), summing to 15 min.", "r²SCAN single point, 14 runs (spin-polarised): from 39 s (20 atoms, 72 k-points, light settings) to 21 min (40 atoms, 144 k-points) on 16 vCPUs, summing to 51 min.", "r²SCAN relaxation, 2 runs (72 k-points, spin-polarised): 4.9 min (20 atoms, 6 steps) and 98 min (40 atoms, 10 steps) on 16 vCPUs (Intel Xeon).", "r²SCAN single point with band energies, 3 runs (20 atoms, spin-polarised): from 58 s (36 k-points, bands at 22 k-points) to 3.1 min (144 k-points, bands at 104 k-points) on 16 vCPUs, summing to 5.2 min.", "r²SCAN+SOC single point with band energies (20 atoms, 36 k-points, bands at 22 k-points): 16 min on 16 vCPUs (Intel Xeon).", "Together these used 48 vCPU-hours."]}}